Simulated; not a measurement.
{"material": "amorphous SiO₂/largely crystalline HfO₂ with an oxide layer of 50% Ce and 50% Po", "family": "dipole layers between amorphous silica and largely crystalline hafnia", "design": {"dopant": "Ce", "codopant": "Po", "share": 50}, "added_cations_1e14_per_cm2": {"Ce": 3.63, "Po": 3.63}, "method": "Learned potentials made this structure. NEP89 quenched the two films, and PET-MAD relaxed them, and then, with every mass set to 25 u, melted the middle of the stack at 5000 K, held it at 3200 K for 4.5 ps, cooled it to 1400 K in 9 ps and then to 100 K, and relaxed it. r²SCAN at 500 eV (PAW, Γ point, dipole correction) then relaxed it for up to 12 steps, towards 0.12 eV/Å. Atoms tagged 0 stayed where the potentials put them, and those tagged 2 moved as one body. The undoped stacks' and crystalline oxides' values were calculated beforehand in the DFT code, with the same PAW files. A threshold shift is the vacuum step of a blank, which is the same stack with a layer of HfO₂, less this stack's.", "check_against_measurements": "This method missed its check: for six elements, differences between mean shifts were 0.32 V off, where 0.25 was allowed and predicting no change gives 0.44. That supports a large change's direction, and not its size. The other quantities are unchecked. No measured shift was compared for Ce. No measured shift was compared for Po.", "limits": "There is no silicon channel, gate metal or fixed charge, and the layer was put at the interface by hand. The potentials have no explicit long-range electrostatics. PET-MAD's energies favour large dipoles more than r²SCAN's do, so it probably exaggerates differences between layers. The slab's free faces can set its gap. The melt's height is fixed by an assumed volume for each oxide, which the added thickness mostly repeats.", "note": "This is one small glass. Its step scatters from glass to glass by 0.6 to 1.2 V, depending on the layer, so only the mean of many is a prediction. A state's shares are as the DFT code divides it among the atoms, and another division would give other shares.", "zero_of_the_shifts": "The blank only adds HfO₂ to HfO₂, which should shift nothing, yet its vacuum step lies 0.26 ± 0.05 V from that of the stack with no layer, for an unknown cause. So the zero of these shifts is unsure by about that much, and those from the blank were mostly more negative than the measured ones.", "threshold_shift_of_all_cells_V": {"mean": -0.741, "standard_error": 0.06, "cells": 122, "mean_from_the_stack_with_no_layer": -0.474}, "r2SCAN": {"vacuum_step_hafnia_less_silica_eV": -1.047, "slab_gap_eV": 1.689, "highest_filled_state_shares": {"Si": 0.0, "O": 0.91, "Hf": 0.04, "Ce": 0.04, "Po": 0.0}, "lowest_empty_state_shares": {"Si": 0.0, "O": 0.03, "Hf": 0.0, "Ce": 0.97, "Po": 0.0}, "threshold_shift_V": -1.355, "largest_force_left_eV_per_angstrom": 0.099, "dopants": {"Ce": {"effective_coordination_number": 5.17, "oxygen_bond_angstrom": 2.239, "share_of_its_oxygens_on_Si": 0.19, "share_of_its_oxygens_on_Hf": 0.67}, "Po": {"effective_coordination_number": 3.7, "oxygen_bond_angstrom": 2.074, "share_of_its_oxygens_on_Si": 0.4, "share_of_its_oxygens_on_Hf": 0.47}}, "Si_O_Si_bridges": 44, "oxygens_on_one_Si": 9, "O_O_bonds": 0}, "structure_from_the_learned_potentials": {"cell_angstrom": [10.5, 10.5, 29.0], "elements": "Si O O O O O Si Si Si O O Si O O O O Si O Si O O Si Si O O O Si O O Si O O Si Si O Si O Si O O Si Si Si O O O O O Si O O O O O O O O O Si O O O Si O Si O Si O O O Si O Hf Hf Hf O O O O O O O O O O O O Hf Hf Hf O O Hf Hf Hf O Hf Hf O Hf Hf O O O O O Hf O O O Hf Hf O Hf O O O Hf O Hf O O O O O O O O Hf O O O O O O Hf Hf Hf O Hf O O O O O O O Ce Ce O O Ce O O O O O Po O Po Ce O O O O Po O Po", "tags": "111000101110100101011000000101000111100011001001010100101011011010010101222211222112211111121122212121211122111121112212211112222212212122211122111111111111111111111111", "positions_angstrom": [[9.824, 6.519, 10.791], [9.065, 5.552, 9.684], [3.094, 10.024, 10.989], [1.648, 9.165, 5.412], [3.771, 7.743, 5.034], [7.476, 1.032, 5.675], [3.24, 1.025, 12.028], [8.667, 5.42, 8.088], [6.563, 4.643, 14.307], [1.662, 1.428, 12.205], [5.52, 3.547, 11.053], [5.131, 8.196, 5.821], [2.461, 8.291, 17.077], [7.151, 5.95, 7.968], [3.136, 3.356, 6.977], [8.799, 10.326, 11.88], [9.757, 3.975, 6.065], [9.18, 6.257, 12.247], [4.71, 3.02, 6.949], [3.401, 10.455, 13.388], [1.933, 4.273, 9.199], [0.182, 9.459, 6.028], [2.316, 7.725, 5.73], [6.136, 0.165, 7.697], [9.752, 8.157, 5.69], [8.655, 4.036, 7.254], [6.038, 0.501, 6.137], [1.044, 2.286, 18.142], [9.465, 2.635, 5.26], [1.666, 4.647, 10.764], [4.958, 1.707, 6.011], [1.26, 6.576, 5.311], [10.224, 6.617, 5.875], [4.158, 8.792, 10.712], [10.052, 6.702, 14.753], [5.164, 2.325, 10.017], [5.519, 9.327, 10.026], [5.891, 5.716, 6.979], [1.317, 1.88, 8.278], [0.708, 3.971, 6.782], [6.51, 10.33, 9.239], [4.401, 3.798, 12.24], [0.189, 0.71, 8.437], [9.818, 6.382, 7.447], [6.108, 1.898, 20.275], [0.458, 9.828, 7.604], [9.933, 0.17, 5.312], [6.399, 1.247, 10.086], [9.016, 1.282, 6.028], [0.595, 3.625, 11.439], [6.062, 6.858, 5.805], [9.795, 1.975, 13.181], [9.345, 1.273, 7.649], [4.539, 5.926, 7.87], [3.544, 7.694, 9.674], [2.402, 7.455, 7.34], [9.751, 8.136, 10.5], [9.585, 5.311, 5.137], [0.736, 2.64, 12.733], [3.076, 4.574, 11.625], [4.741, 8.423, 7.392], [4.009, 2.354, 12.916], [9.224, 9.684, 10.474], [5.104, 2.772, 8.493], [8.781, 6.806, 13.754], [5.697, 9.625, 5.314], [1.774, 3.389, 7.848], [0.926, 6.104, 10.821], [5.662, 4.224, 6.379], [3.787, 1.728, 10.565], [3.788, 7.325, 8.147], [7.998, 9.745, 9.389], [4.374, 4.381, 23.526], [7.874, 9.633, 23.545], [6.124, 1.716, 22.43], [7.874, 0.601, 22.152], [9.727, 1.272, 16.159], [7.57, 9.573, 18.066], [6.126, 8.339, 23.914], [4.375, 3.128, 21.942], [7.878, 8.382, 21.959], [2.813, 3.537, 16.132], [7.32, 0.794, 13.847], [6.122, 5.528, 23.959], [6.121, 0.282, 23.966], [8.352, 8.363, 13.709], [6.439, 4.217, 19.201], [2.592, 6.381, 18.194], [4.351, 8.656, 19.928], [0.719, 7.918, 15.933], [4.485, 7.47, 18.324], [4.374, 0.6, 22.144], [9.736, 5.867, 18.614], [0.734, 3.268, 19.856], [4.374, 9.635, 23.541], [0.874, 0.602, 22.145], [0.874, 4.382, 23.532], [7.937, 2.963, 19.825], [4.376, 8.38, 21.958], [4.596, 3.361, 19.74], [7.873, 4.38, 23.53], [9.532, 4.437, 17.142], [2.624, 0.285, 23.962], [7.933, 1.629, 18.32], [4.57, 2.159, 18.069], [9.62, 9.118, 16.416], [2.626, 6.971, 22.439], [9.621, 3.089, 23.905], [9.711, 1.924, 20.335], [2.552, 7.287, 20.144], [6.179, 0.49, 18.505], [0.788, 8.703, 19.815], [9.627, 8.341, 23.915], [7.759, 8.337, 19.78], [1.154, 3.468, 14.054], [2.679, 7.682, 14.614], [7.875, 5.856, 22.146], [9.623, 1.719, 22.434], [6.084, 7.208, 20.365], [9.626, 6.972, 22.44], [2.626, 5.529, 23.96], [2.686, 2.231, 20.155], [6.143, 9.71, 20.097], [9.451, 9.618, 19.774], [5.702, 0.333, 16.428], [2.625, 3.089, 23.897], [0.87, 3.129, 21.948], [9.625, 0.284, 23.966], [2.624, 1.718, 22.428], [7.874, 3.129, 21.945], [9.393, 4.372, 19.909], [9.624, 5.529, 23.96], [0.876, 5.854, 22.146], [2.527, 9.852, 20.129], [0.874, 8.379, 21.958], [9.368, 0.074, 17.861], [0.874, 9.636, 23.541], [6.125, 6.971, 22.438], [6.123, 3.087, 23.899], [2.521, 0.732, 18.547], [3.953, 6.093, 16.441], [3.924, 4.95, 18.868], [4.376, 5.854, 22.141], [2.624, 8.341, 23.912], [7.438, 3.461, 13.664], [1.42, 5.822, 16.328], [4.184, 8.05, 12.15], [4.394, 8.736, 16.312], [0.292, 3.146, 16.201], [10.376, 0.232, 9.93], [0.715, 9.372, 14.407], [5.99, 5.9, 17.613], [6.06, 7.651, 16.262], [0.516, 7.406, 18.147], [9.645, 7.161, 20.341], [5.114, 4.712, 13.407], [4.285, 10.07, 18.413], [2.85, 5.26, 14.968], [7.942, 6.789, 18.347], [2.276, 8.774, 12.918], [9.142, 10.147, 14.425], [0.848, 10.177, 18.286], [7.454, 5.979, 14.207], [1.205, 5.029, 19.027], [6.106, 4.412, 15.842], [7.892, 1.927, 12.349], [2.904, 0.741, 16.451], [4.419, 1.966, 15.942]]}, "structure_after_r2SCAN": {"cell_angstrom": [10.5, 10.5, 29.0], "elements": "Si O O O O O Si Si Si O O Si O O O O Si O Si O O Si Si O O O Si O O Si O O Si Si O Si O Si O O Si Si Si O O O O O Si O O O O O O O O O Si O O O Si O Si O Si O O O Si O Hf Hf Hf O O O O O O O O O O O O Hf Hf Hf O O Hf Hf Hf O Hf Hf O Hf Hf O O O O O Hf O O O Hf Hf O Hf O O O Hf O Hf O O O O O O O O Hf O O O O O O Hf Hf Hf O Hf O O O O O O O Ce Ce O O Ce O O O O O Po O Po Ce O O O O Po O Po", "tags": "111000101110100101011000000101000111100011001001010100101011011010010101222211222112211111121122212121211122111121112212211112222212212122211122111111111111111111111111", "positions_angstrom": [[9.796, 6.457, 10.773], [9.08, 5.481, 9.662], [3.192, 9.986, 10.946], [1.648, 9.165, 5.412], [3.771, 7.743, 5.034], [7.476, 1.032, 5.675], [3.182, 0.926, 11.945], [8.667, 5.42, 8.088], [6.486, 4.417, 14.224], [1.59, 1.282, 12.105], [5.485, 3.447, 11.023], [5.131, 8.196, 5.821], [2.334, 7.856, 16.958], [7.151, 5.95, 7.968], [3.136, 3.356, 6.977], [8.768, 10.155, 11.835], [9.757, 3.975, 6.065], [9.045, 6.188, 12.16], [4.71, 3.02, 6.949], [3.316, 10.394, 13.368], [1.921, 4.294, 9.178], [0.182, 9.459, 6.028], [2.316, 7.725, 5.73], [6.136, 0.165, 7.697], [9.752, 8.157, 5.69], [8.655, 4.036, 7.254], [6.038, 0.501, 6.137], [0.851, 1.813, 17.957], [9.465, 2.635, 5.26], [1.608, 4.564, 10.748], [4.958, 1.707, 6.011], [1.26, 6.576, 5.311], [10.224, 6.617, 5.875], [4.203, 8.711, 10.727], [9.922, 6.482, 14.627], [5.096, 2.246, 9.982], [5.577, 9.169, 9.999], [5.891, 5.716, 6.979], [1.317, 1.88, 8.278], [0.708, 3.971, 6.782], [6.497, 10.239, 9.217], [4.346, 3.68, 12.178], [0.189, 0.71, 8.437], [9.818, 6.382, 7.447], [5.966, 1.424, 20.077], [0.458, 9.828, 7.604], [9.933, 0.17, 5.312], [6.29, 1.124, 10.102], [9.016, 1.282, 6.028], [0.53, 3.486, 11.316], [6.062, 6.858, 5.805], [9.723, 1.829, 13.089], [9.345, 1.273, 7.649], [4.539, 5.926, 7.87], [3.53, 7.654, 9.681], [2.402, 7.455, 7.34], [9.774, 8.058, 10.422], [9.585, 5.311, 5.137], [0.642, 2.487, 12.606], [3.007, 4.468, 11.62], [4.741, 8.423, 7.392], [3.953, 2.226, 12.837], [9.226, 9.599, 10.413], [5.104, 2.772, 8.493], [8.624, 6.64, 13.684], [5.697, 9.625, 5.314], [1.774, 3.389, 7.848], [0.888, 6.021, 10.897], [5.662, 4.224, 6.379], [3.671, 1.729, 10.482], [3.788, 7.325, 8.147], [8.01, 9.708, 9.319], [4.228, 3.889, 23.329], [7.728, 9.142, 23.347], [5.978, 1.225, 22.232], [7.728, 0.11, 21.954], [9.562, 0.94, 16.006], [7.466, 9.181, 17.904], [5.98, 7.848, 23.716], [4.229, 2.636, 21.744], [7.732, 7.891, 21.761], [2.706, 3.128, 15.94], [7.172, 0.65, 13.718], [5.976, 5.037, 23.761], [5.975, -0.209, 23.768], [8.138, 8.177, 13.676], [6.281, 3.769, 19.057], [2.452, 5.925, 18.006], [4.209, 8.211, 19.748], [0.605, 7.636, 15.806], [4.351, 7.024, 18.16], [4.228, 0.109, 21.947], [9.59, 5.443, 18.439], [0.581, 2.807, 19.671], [4.228, 9.144, 23.344], [0.728, 0.11, 21.947], [0.728, 3.891, 23.334], [7.784, 2.527, 19.647], [4.231, 7.889, 21.76], [4.447, 2.899, 19.56], [7.727, 3.889, 23.332], [9.322, 4.06, 16.928], [2.478, -0.206, 23.765], [7.769, 1.235, 18.115], [4.44, 1.731, 17.871], [9.509, 8.819, 16.283], [2.48, 6.479, 22.241], [9.475, 2.597, 23.707], [9.563, 1.446, 20.104], [2.389, 6.812, 19.942], [6.039, 0.055, 18.325], [0.652, 8.239, 19.641], [9.481, 7.85, 23.717], [7.618, 7.899, 19.598], [1.062, 3.313, 13.92], [2.586, 7.448, 14.458], [7.729, 5.365, 21.949], [9.478, 1.228, 22.236], [5.955, 6.732, 20.154], [9.48, 6.48, 22.242], [2.48, 5.038, 23.762], [2.534, 1.766, 19.948], [6.0, 9.252, 19.908], [9.318, 9.166, 19.623], [5.556, -0.095, 16.233], [2.48, 2.598, 23.699], [0.724, 2.637, 21.75], [9.479, -0.207, 23.768], [2.478, 1.226, 22.23], [7.728, 2.638, 21.747], [9.255, 3.915, 19.712], [9.478, 5.038, 23.762], [0.73, 5.362, 21.948], [2.396, 9.39, 19.956], [0.729, 7.888, 21.76], [9.246, -0.282, 17.78], [0.728, 9.144, 23.343], [5.979, 6.48, 22.24], [5.977, 2.596, 23.701], [2.383, 0.268, 18.382], [3.82, 5.661, 16.278], [3.758, 4.49, 18.726], [4.23, 5.362, 21.943], [2.478, 7.85, 23.714], [7.379, 3.332, 13.451], [1.27, 5.436, 16.118], [4.191, 7.993, 12.167], [4.305, 8.263, 16.151], [0.166, 2.814, 16.074], [10.359, 0.198, 9.918], [0.631, 9.14, 14.289], [5.865, 5.456, 17.521], [5.971, 7.201, 16.155], [0.355, 6.978, 17.956], [9.517, 6.693, 20.149], [5.029, 4.562, 13.365], [4.154, 9.634, 18.234], [2.703, 4.839, 14.823], [7.813, 6.368, 18.175], [2.239, 8.673, 12.901], [9.009, 9.938, 14.348], [0.717, 9.727, 18.132], [7.342, 5.77, 14.137], [1.037, 4.536, 18.744], [6.059, 4.047, 15.729], [7.83, 1.748, 12.258], [2.726, 0.309, 16.284], [4.251, 1.47, 15.754]]}, "run_times": ["melt and quench of 2 cells with the learned potential PET-MAD, 64 runs (168 atoms): 2,161 to 6,933 s each on 4 vCPUs (AMD EPYC, Intel Xeon).", "r²SCAN relaxation, 127 runs (168 atoms): 713 to 6,654 s each on 16 vCPUs (AMD EPYC, Intel Xeon).", "HSE06 single point, 4 runs (168 atoms): 959 to 1,657 s each on 16 vCPUs (AMD EPYC, Intel Xeon).", "r²SCAN relaxation, with no result as it passed its time limit: 21,604 s on 16 vCPUs (Intel Xeon)."]}